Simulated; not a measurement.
{"formula": "Zn2GeSiP4", "space_group": "I-4", "property": "point defect", "of": {"defect": "C on P's site"}, "method": {"name": "DD-RSH-CAM supercell at one k-point, with the atoms held where r²SCAN left them after a search in PBEsol, and corrected for its size", "program": "VASP 6.6.1, with our DFT code for the band gap and the permittivities, and pydefect 0.10.1 for the correction", "known_error": "Four deep acceptors' levels were 0.4 to 1.2 eV deeper than measured."}, "notes": ["Charges from +1 to −1 were calculated, in a supercell of 48 atoms whose images lie 10.1 Å apart. There, at one mean-value k-point, away from Γ, VASP relaxed ten defect structures with PBEsol, and then, with r²SCAN, the best at each charge that the defect held. A relaxation stops, often at its first step in the second functional, once it is predicted to gain under 4 meV more in the first or 8 meV in the second, and that gain is counted. One that runs out of steps may have up to 50 meV left. The size correction (after Kumagai and Oba) uses a static permittivity of 11.7 to 11.9 by axis.", "Only the nearest neighbours are listed, so longer bonds may be left out.", "A shallow level's depth isn't the hybrid's own, since the model takes its mass and permittivity from the study in r²SCAN.", "The remaining notes are on the crystal's structure and ground state.", "The gap in r²SCAN is typically 20 to 30% too narrow, by our tests."], "caution": "Some of these results are doubtful; see the notes after them.", "structure": {"cell": {"a": 5.413, "c": 10.595}, "sites": [["Zn", "2a", 0, 0, 0], ["Zn", "2c", 0, 0.5, 0.25], ["Ge", "2b", 0, 0, 0.5], ["Si", "2d", 0, 0.5, 0.75], ["P", "8g", 0.2395, 0.2563, 0.6277]], "relaxed_in": "r²SCAN", "starting_structure": "a calculated one from the Open Quantum Materials Database"}, "values": {"host_band_gap_eV": 1.95, "stable_charges": [0, -1], "transition_levels": [{"charges": "0/-1", "above_valence_band_eV": 0.04, "below_conduction_band_eV": 1.92, "kind": "shallow acceptor"}]}, "ground_state": {"method": "r²SCAN", "program": "our DFT code", "energy_above_hull_meV_per_atom": 0, "magnetic_order": "none"}, "notes_on_the_results": {"notes": ["VASP then ran DD-RSH-CAM on two of the defect's structures and on the perfect cell, with the atoms held. Those are the states that were stable in r²SCAN or might become so, and the hybrid hasn't tested any other charge. The valence-band top is the perfect cell's highest level, moved by r²SCAN's step from its k-point to the true top, and the gap of 2.0 eV is DD-RSH-CAM's by our DFT code. DD-RSH-CAM's share of exact exchange falls from 100% at short range to 10% at long range, which is the inverse of the crystal's electronic permittivity, and is half way between at 0.4 Å.", "As the Fermi level rises through the gap, the defect's charge goes from 0 to −1. (0/−1) is shallow: no deeper state of its hole was found, and a hydrogen-like model with a calculated band mass of 0.37 free-electron masses binds it by roughly 0.036 eV. No positive state was found to be stable in the gap.", "Counting from the valence-band top, the study from r²SCAN's energies, in HSE06's gap of 1.9 eV, has (0/−1) shallow, about 0.036 eV from the valence-band top by a hydrogen-like model.", "At a charge of −1, it has 1 Si at 1.86 Å, 1 Ge at 1.99 Å and 2 Zn at 2.08 Å, where P had 1 Si at 2.26 Å, 1 Ge at 2.33 Å and 2 Zn at 2.36 Å.", "In DD-RSH-CAM some of the charge is in a band at a charge of 0, so that state is left out.", "These further numbers aren't settled. A state at a charge of 0 isn't counted, since some of the charge is in a band. If it is counted, then by DD-RSH-CAM's own states, at 0 and −1, (0/−1) lies 0.14 eV above the valence-band top. The energy of so spread a hole depends on the cell. At its one k-point, the perfect crystal's highest filled level lies 0.24 eV below the valence-band top, and the hole gains up to 0.19 eV by exchange with itself."]}, "run_times": {"this_property": ["Our DFT code, r²SCAN DFPT permittivity and Born charges with their ground state (8 atoms, 5×5×5 k-mesh, further k-points of its own for the field's response): 12 s on 16 vCPUs (AMD EPYC).", "Our DFT code, RPA@r²SCAN dielectric matrix at one q-point with its ground state (8 atoms, 4 k-points, 647 empty bands, 150 eV screening cutoff): 10 s on 16 vCPUs (AMD EPYC).", "Our DFT code, DD-RSH-CAM single point (8 atoms, 5×5×5 k-mesh): 57 s on 16 vCPUs (AMD EPYC).", "Our DFT code, DD-RSH-CAM's screened stand-in single point with band energies (8 atoms, 5×5×5 k-mesh, bands at 3 k-points): 85 s on 16 vCPUs (AMD EPYC).", "Our DFT code, r²SCAN single point (8 atoms, 75 k-points): 7 s on 4 vCPUs (AMD EPYC).", "Our DFT code, HSE06 single point with band energies, 2 runs (8 atoms, 5×5×5 k-mesh): 62 s (bands at 1 k-point) and 91 s (bands at 3 k-points) on 16 vCPUs (AMD EPYC).", "Our DFT code, r²SCAN single point with band energies (8 atoms, 128 k-points, bands at 4 k-points): 10 s on 4 vCPUs (AMD EPYC).", "Our DFT code, r²SCAN DFPT Γ-point phonons, permittivity and Born charges with their ground state (8 atoms, 5×5×5 k-mesh, further k-points of its own for the field's response): 27 s on 16 vCPUs (AMD EPYC).", "pydefect, finite-size charge corrections, 10 runs: 2 s each on 4 vCPUs, summing to 20 s.", "Its runs, timed or not, include those on the perfect crystal, and the semilocal search for the defect's structures."]}}